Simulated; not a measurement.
{"formula": "SmFeSi", "space_group": "P4/nmm", "property": "electric field gradients and quadrupole couplings", "method": {"name": "r²SCAN", "program": "our DFT code", "known_error": "In our tests on 74 crystals, none a known magnet or with a U, 83 quadrupole couplings lay typically 10% from the measured ones, but small ones can be far off, and in four salts with nearly degenerate d orbitals Fe's Mössbauer splittings were mostly 1.6 to 3 times too large."}, "notes": ["The gradients are for atoms at rest. Vzz is the tensor's principal value of largest size.", "The gradients are those of the magnetic state, whose order, uneven filling of the orbitals or slight distortion can give a site a gradient or an asymmetry that the structure's symmetry forbids. Where it makes a site's atoms differ, the largest is given.", "In our tests on five metals of lanthanides with 4f in the core, each relaxed in both codes, our DFT code's and VASP's gradients at atoms other than the lanthanide and Pt differed by up to a quarter, and small ones and their asymmetries by more.", "The remaining notes are on the crystal's structure and ground state.", "Sm is calculated as trivalent, with its 4f electrons held in the core, so their moment and levels are left out. Its PAW file is pslibrary's, regenerated with an added f projector that was set by agreement with VASP.", "r²SCAN puts the magnetic metals Cr, Fe and Co too low in energy beside many of their compounds, so one that has been made can seem unstable, most of all where that element is among its competing phases.", "r²SCAN can give a metal moments that are too large, or that the real one lacks, and can choose the wrong order."], "caution": "Some of these results are doubtful; see the notes after them.", "values": {"sites": {"Sm": {"Vzz_1e21_V_per_m2": null}, "Fe": {"Vzz_1e21_V_per_m2": -0.75, "asymmetry": 0.33, "Vzz_axis": "at right angles to c"}, "Si": {"Vzz_1e21_V_per_m2": 0.78, "asymmetry": 0.27}}}, "structure": {"origin_choice": 2, "cell": {"a": 4.124, "c": 6.71}, "sites": [["Sm", "2c", 0.25, 0.25, 0.3228], ["Fe", "2a", 0.75, 0.25, 0], ["Si", "2c", 0.25, 0.25, 0.8117]], "relaxed_in": "r²SCAN", "starting_structure": "a calculated one from the Materials Project"}, "ground_state": {"method": "r²SCAN", "program": "our DFT code", "energy_above_hull_meV_per_atom": 62, "magnetic_order_without_4f_moments": "antiferromagnetic"}, "notes_on_the_results": {"notes": ["In 10²¹ V/m², Vzz comes out as +3.24 (asymmetry 0.51) at Sm. That isn't given as a value, since the 4f electrons are frozen as a round shell, which leaves out their own gradient.", "By Löwdin's projections, Fe's d orbitals hold 6.80 electrons, and dxy + dx²−y² − (dxz + dyz)/2 − dz² is +0.01, with z along the axis of Vzz. These counts move charge from anions to cations, so they compare only between sites with like neighbours, and to about 0.03 electron. A positive imbalance makes Vzz more positive, but uneven p orbitals, which aren't counted, often outweigh it.", "At Si, a coarser mesh of k-points may change the gradient by up to a quarter, or by 0.04 × 10²¹ V/m² where it is small.", "The remaining notes are on the crystal's structure and ground state.", "In its magnetic order, a distortion strains the crystal by up to 0.7%, which is averaged out in the structure that is given."]}, "run_times": {"this_property": ["Our DFT code, r²SCAN single point with electric field gradients, 2 runs (12 atoms, spin-polarised): 29 s (360 k-points) and 48 s (784 k-points) on 16 vCPUs (AMD EPYC).", "Our DFT code, r²SCAN single point (12 atoms, 360 k-points, spin-polarised): 39 s on 16 vCPUs (AMD EPYC).", "Together these used 31 vCPU-minutes."]}}